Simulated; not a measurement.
{"formula": "Li12Mn2O9", "space_group": "P1", "property": "effective masses", "method": {"name": "r²SCAN+U without spin–orbit coupling or phonons, as the bare bands' conductivity masses, averaged over each edge's carriers at 300 K", "program": "The DFT code and BoltzTraP2 26.3.1"}, "notes": ["A carrier's mass is the harmonic mean over directions.", "The distance to the next band is the least at one k-point, among the states within 0.1 eV of the edge.", "A density-of-states mass is that of one band with both spins which would hold as many carriers.", "The moments are held in their order, which a real crystal may have lost at 300 K. Another order, even of nearly the same energy, can halve or double a heavy mass.", "These masses can depend strongly on the U, and with the same U two codes differed by a quarter in one of our tests. Real carriers in such a crystal may hop as small polarons, which are left out.", "Coordinates of k are in the reciprocal axes of the conventional cell.", "The remaining notes are on the crystal's structure and ground state.", "In our tests on oxides, the gap in r²SCAN with a U missed measured ones by 0.5 eV on average, and was about as often too wide as too narrow.", "r²SCAN+U can choose the wrong magnetic order, or give one to a crystal that really has none."], "caution": "Some of these results are doubtful; see the notes after them.", "structure": {"cell": {"a": 5.569, "b": 5.659, "c": 8.019, "alpha": 87.54, "beta": 87.01, "gamma": 62.47}, "sites": [["Li", "1a", 0, 0, 0], ["Li", "1a", 0.0087, 0.6605, 0.8278], ["Li", "1a", 0.0454, 0.3683, 0.1356], ["Li", "1a", 0.2721, 0.0946, 0.8186], ["Li", "1a", 0.3176, 0.9726, 0.3112], ["Li", "1a", 0.3423, 0.7148, 0.6578], ["Li", "1a", 0.5973, 0.1108, 0.1425], ["Li", "1a", 0.6621, 0.4035, 0.3221], ["Li", "1a", 0.6742, 0.9808, 0.6606], ["Li", "1a", 0.6935, 0.3345, 0.8066], ["Li", "1a", 0.9235, 0.7464, 0.3219], ["Li", "1a", 0.9748, 0.059, 0.5108], ["Mn", "1a", 0.2762, 0.366, 0.4985], ["Mn", "1a", 0.5926, 0.705, 0.0147], ["O", "1a", 0.0226, 0.3329, 0.3732], ["O", "1a", 0.2559, 0.7031, 0.4235], ["O", "1a", 0.3186, 0.0412, 0.0622], ["O", "1a", 0.3619, 0.3584, 0.7183], ["O", "1a", 0.6125, 0.0768, 0.4094], ["O", "1a", 0.6233, 0.7129, 0.7768], ["O", "1a", 0.7222, 0.3474, 0.0653], ["O", "1a", 0.8918, 0.7454, 0.0891], ["O", "1a", 0.9972, 0.9976, 0.7475]], "relaxed_in": "r²SCAN+U (U = 1.7 eV on Mn)", "starting_structure": "a calculated one from the Materials Project"}, "values": {"electron_mass_mₑ": 11, "electron_masses_by_direction_mₑ": {"at 6° from a": 4.8, "at 16° from [01−1]": 33, "at 28° from [1−1−1]": 42}, "electron_density_of_states_mass_mₑ": 8.0, "effective_density_of_conduction_states_at_300_K_per_cm3": 5.7e+20, "conduction_bottom_at": "near k = (0.43, 0.17, −0.36)", "distance_to_the_next_conduction_band_of_its_spin_eV": 0.13, "distance_to_the_conduction_bottom_of_the_other_spin_eV": 1.82, "hole_mass_mₑ": 15, "hole_masses_by_direction_mₑ": {"at 13° from a": 8.1, "at 10° from the normal to the ac plane": 23, "at 8° from the normal to the ab plane": 27}, "hole_density_of_states_mass_mₑ": 8.0, "effective_density_of_valence_states_at_300_K_per_cm3": 5.7e+20, "valence_top_at": "zone-boundary point k = (0.5, 0.5, 0.5)", "distance_to_the_next_valence_band_of_its_spin_eV": 0.17, "distance_to_the_valence_top_of_the_other_spin_eV": 1.34}, "ground_state": {"method": "r²SCAN+U", "program": "dft", "energy_above_hull_meV_per_atom": 91, "magnetic_order": "ferromagnetic"}, "notes_on_the_results": {"notes": ["The gap of these bands, 1.20 eV, is well under HSE06's, 2.57, but HSE06 can overstate the gaps of such compounds, so either may be the nearer."], "on_the_method": {"known_error": "We have no test on magnets or on bands as narrow as its electrons' and holes', whose masses depend strongly on the functional and the U, and whose real carriers often hop as small polarons."}}, "run_times": {"this_property": ["r²SCAN+U single point with band energies, 5 runs (23 atoms, 224 k-points, spin-polarised): from 20 s (bands at 2 k-points) to 56 s (bands at 320 k-points) on 16 vCPUs (AMD EPYC), summing to 3.1 min.", "BoltzTraP2, band interpolation and Boltzmann transport (23 atoms, 5 bands, 384 irreducible k-points): 4 s on 4 vCPUs (Intel Xeon).", "Together these used 50 vCPU-minutes."]}}